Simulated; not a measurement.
{"material": "amorphous Sn₄₂Mg₃₀Zr₂₀Zn₈ oxide", "nominal_atomic_percent": {"Mg": 11.45, "O": 61.83, "Sn": 16.03, "Zn": 3.05, "Zr": 7.63}, "how_its_cells_were_made": "The learned potential PET-MAD-S 1.6 cooled 6 melts of about 100 atoms (starting temperature 3300 to 3700 K) at 72 to 240 K/ps, with its pressure corrected to DFT's, to 45% of their starting temperature, and then to 300 K in a few ps. VASP, in r²SCAN+rVV10 without spin, then relaxed each glass's atoms and volume at 0 K. Springs kept the hot anions from pairing. So fast a quench leaves more disorder than a real glass has, and the composition may really crystallise or unmix.", "cell": "Number 3 of 6. One cell's values scatter about the glass's.", "atoms_in_the_cell": {"Mg": 11, "O": 62, "Sn": 16, "Zn": 3, "Zr": 8}, "structure": {"method": "A learned potential's quench, last relaxed in r²SCAN+rVV10 by our DFT code.", "cubic_cell_side_angstrom": 10.756, "positions_angstrom": {"Mg": [[4.04, 10.01, 10.36], [2.0, 5.99, 3.29], [5.88, 8.85, 5.6], [3.8, 5.81, 9.72], [1.81, 7.98, 0.03], [4.11, 7.85, 1.76], [1.99, 4.27, 0.66], [7.0, 1.09, 4.85], [1.15, 9.47, 7.22], [6.36, 2.32, 7.54], [6.92, 5.55, 2.36]], "O": [[2.71, 2.54, 6.98], [1.63, 7.85, 5.9], [10.54, 6.84, 7.7], [1.09, 1.67, 10.63], [10.14, 1.61, 8.16], [5.48, 6.92, 6.52], [0.52, 6.51, 1.99], [8.13, 1.84, 6.3], [8.56, 6.99, 1.94], [0.23, 2.52, 5.31], [0.72, 9.64, 3.22], [10.47, 8.77, 0.51], [5.85, 2.17, 3.54], [6.72, 4.39, 7.15], [5.94, 7.15, 1.66], [2.0, 6.03, 10.45], [6.46, 1.26, 0.93], [5.89, 9.62, 9.58], [1.71, 0.2, 8.57], [5.35, 1.23, 6.18], [10.15, 7.46, 4.4], [3.94, 7.89, 10.53], [3.44, 0.13, 3.7], [0.63, 4.64, 6.88], [5.85, 3.94, 1.51], [8.71, 1.74, 3.5], [0.86, 8.64, 9.09], [3.08, 5.41, 5.07], [7.04, 7.71, 4.34], [10.06, 9.79, 6.36], [7.35, 0.97, 8.6], [8.87, 9.47, 3.3], [4.07, 1.18, 9.75], [6.31, 10.27, 3.76], [5.91, 5.01, 4.03], [8.96, 4.54, 5.46], [10.21, 6.07, 10.11], [0.98, 3.7, 9.31], [9.14, 9.78, 9.09], [3.22, 2.79, 4.4], [3.46, 3.74, 10.13], [9.13, 3.97, 8.43], [0.63, 4.85, 4.22], [3.84, 1.95, 1.68], [2.9, 6.07, 7.96], [2.15, 10.03, 0.52], [0.66, 1.68, 2.76], [7.85, 7.07, 9.37], [9.31, 1.01, 0.04], [7.66, 9.15, 0.67], [5.69, 5.91, 9.74], [3.11, 4.77, 2.24], [4.01, 8.76, 5.49], [8.6, 4.36, 2.65], [8.43, 6.95, 6.34], [5.04, 9.6, 1.54], [2.78, 7.76, 3.08], [7.45, 9.91, 6.16], [2.01, 10.63, 5.83], [8.43, 4.16, 0.04], [6.23, 3.2, 9.35], [0.08, 3.79, 1.24]], "Sn": [[3.46, 6.96, 6.27], [9.69, 7.85, 9.35], [8.75, 8.65, 5.27], [8.76, 0.2, 7.41], [10.29, 6.05, 5.8], [9.66, 3.08, 6.73], [4.54, 3.75, 3.14], [10.28, 8.18, 2.44], [7.49, 0.05, 10.32], [3.5, 1.14, 5.59], [1.91, 3.81, 5.54], [9.67, 5.44, 1.2], [1.03, 5.63, 8.73], [5.06, 0.56, 2.55], [2.33, 9.21, 4.39], [5.03, 2.67, 0.06]], "Zn": [[7.43, 2.68, 2.21], [2.05, 0.9, 1.72], [10.13, 0.34, 3.37]], "Zr": [[10.24, 3.17, 3.37], [2.39, 2.06, 9.01], [6.15, 7.81, 10.36], [6.87, 5.71, 5.69], [0.43, 10.52, 10.14], [6.98, 8.75, 2.53], [9.96, 2.84, 10.07], [7.32, 4.87, 9.11]]}}, "density": {"method": "The volume that VASP's r²SCAN+rVV10 gave after the learned potential's quench.", "known_error": "It was 4% from the measured density (root mean square) in 45 oxide glasses and dense films.", "g_per_cm3": 5.45}, "thermal_conductivity": {"method": "Calculated by the harmonic theory of Allen and Feldman, in r²SCAN+rVV10 without spin, by our plane-wave PAW DFT code. That relaxed the cell's atoms again at its volume, to 0.003 eV/Å, and found its force constants by perturbation theory, at 500 eV and Γ. They were interpolated to 4×4×4 wavevectors, with the long-ranged forces of the Born charges. A mode's diffusivity sums its couplings to the others by the heat flux, and we gave that sum's delta function a Gaussian's standard deviation of 1.1 meV, which is four spacings of the lower half of the modes. The modes have Bose–Einstein statistics, and the structure is frozen at every temperature. Anharmonicity, the long free paths of sound waves, any electrons' heat and a film's interfaces are left out.", "known_error": "It usually reads low, and it failed its check on films. For about 55 bulk oxide glasses at room temperature, it gave a median 0.8 of the measured value, and 0.65 to 1.1 for eight in ten. About a quarter of those were measured as diffusivities, which we multiplied by our own heat capacities. For 19 oxide and nitride films the median was 0.8 too, but that range was 0.5 to 1.6, and it predicted the changes between one laboratory's films no better than assuming none. In–Zn and In–Ga–Zn oxides read 0.45 to 0.75, and no oxide of Hf or Zr could be checked. Other temperatures are nearly unchecked, and the cold values can be much lower still, as Si₃N₄'s was at 100 K.", "at_300_k_w_per_m_k": 0.902, "along_x_y_and_z_at_300_k_w_per_m_k": [0.904, 0.977, 0.825], "by_temperature_w_per_m_k": {"100 K": 0.441, "150 K": 0.621, "200 K": 0.749, "250 K": 0.839, "300 K": 0.902, "400 K": 0.979, "500 K": 1.02, "600 K": 1.05}}, "dielectric_response": {"method": "Perturbation theory in r²SCAN+rVV10 by our DFT code, on a shifted 2×2×2 mesh, with the ions' part from the harmonic modes at Γ. One soft mode can dominate that part in a cell.", "known_error": "These weren't themselves checked against measurements. In 356 oxide cells both constants were a median 2% above those of a method in VASP, whose static constant erred by about 25% against measured oxides. That one was 1.6 to 1.8 times too high for five of nine films with much La or Zr, and only 0.4 to 0.6 of the four highest measured constants, those of Nb₂O₅, SrTa₂O₆, LaLuO₃ and a bismuth borate.", "electronic_dielectric_constant": 3.9, "static_dielectric_constant": 13.7, "mean_born_charges_e": {"Mg": 2.15, "O": -2.13, "Sn": 3.98, "Zn": 2.2, "Zr": 4.74}}, "notes_on_the_results": {"remarks": ["1 of the 6 melts showed Bragg peaks at first, and ended amorphous only when cooled again, faster."]}, "run_times": ["r²SCAN+rVV10 relaxation, perturbation theory with a field and Allen–Feldman sums in our DFT code (100 atoms): 636 s on 16 vCPUs (AMD EPYC)."]}